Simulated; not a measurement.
{"formula": "Fe2TiO4", "space_group": "Imma", "property": "relaxed structure and ground state", "method": {"name": "optB86b-vdW", "program": "VASP 6.6.1", "in_general": "The crystal is relaxed with density functional theory in VASP, a plane-wave PAW code, using optB86b-vdW, a nonlocal van der Waals functional, with spin. DFT starts from a learned potential's guess (PET-MAD or PET-OMat) where that lies near the starting structure, and from the starting structure too where the guess goes far. A few collinear magnetic orders are tried wherever a moment survives, and the relaxation keeps the starting symmetry unless such an order lowers it. All this is at 0 K, for perfectly ordered crystals, without zero-point energy, spin–orbit coupling or a Hubbard U. VASP gives the energies, forces and stresses, and our own optimiser moves the atoms and the cell, with the stress corrected for the finite cutoff.", "caveats": ["This functional's exchange is a GGA's, which makes a magnetic insulator's gap far too narrow, or closes it. In our test rev-vdW-DF2 gave NiCl₂ 1.0 eV, where HSE06 gave 4.2.", "The ground state's runs didn't search the filling of the open d or f shell, so a state of lower energy, perhaps with a gap, may have been missed.", "The real crystal is a cubic inverse spinel, with Ti and Fe mixed on the octahedral sites. This is an ordered model of it, in Imma, whose a and b axes lie at 45° to the cube's."]}, "notes": ["This functional's exchange is a GGA's, which makes a magnetic insulator's gap far too narrow, or closes it. In our test rev-vdW-DF2 gave NiCl₂ 1.0 eV, where HSE06 gave 4.2."], "structure": {"cell": {"a": 5.814, "b": 5.99, "c": 8.498}, "sites": [["Fe", "4c", 0.25, 0.25, 0.25], ["Fe", "4e", 0, 0.25, 0.6359], ["Ti", "4a", 0, 0, 0], ["O", "8h", 0, 0.0084, 0.2349], ["O", "8i", 0.2335, 0.25, 0.0035]], "relaxed_in": "optB86b-vdW", "starting_structure": "a guess, made by putting its elements into the structure of NiFe2O4 from the Materials Project", "before_relaxation": {"space_group": "Imma", "cell": {"a": 6.054, "b": 6.057, "c": 8.507}, "sites": [["Fe", "4c", 0.25, 0.25, 0.25], ["Fe", "4e", 0, 0.25, 0.6225], ["Ti", "4a", 0, 0, 0], ["O", "8h", 0, 0.0135, 0.2477], ["O", "8i", 0.2404, 0.25, 0.0084]]}}, "values": {"volume_Å3_per_atom": 10.57, "density_g_per_cm3": 5.02, "band_gap_eV": 0.0, "magnetic_order": "ferrimagnetic", "net_spin_moment_μB_per_formula_unit": 0.18, "largest_atomic_spin_moment_μB": 3.15}, "notes_on_the_results": {"notes": ["Relaxed Fe₂TiO₄: space group Imma, 14 atoms in the primitive cell, 10.57 Å³ per atom, 5.02 g/cm³", "Neighbours: Fe1 has 6 O (4 at 2.06 and 2 at 2.10 Å) [FeO₆ octahedron, angles 85 to 95°]. Fe2 has 4 O (2 at 1.90 and 2 at 1.95 Å) [FeO₄ tetrahedron]. Ti has 6 O (2 at 2.00 and 4 at 2.02 Å) [TiO₆ octahedron, angles 84 to 96°]. O1 has 3 Fe (1 at 1.90 and 2 at 2.06 Å) and 1 Ti at 2.00 Å. O2 has 2 Fe at 1.95 and 2.10 Å and 2 Ti at 2.02 Å. The shortest Fe–Fe distance is 2.91 Å, Fe–Ti 2.98 Å and Ti–Ti 2.99 Å.", "DFT ends in this structure both from the starting structure and from a learned potential's guess.", "Elemental Fe couldn't be calculated in optB86b-vdW, so there is no formation energy.", "Magnetism: ferrimagnetic, with a net moment of 0.18 μB per formula unit (μ₀M = 0.028 T). Spins are parallel out to 2.91 Å, and opposed in all of the Fe1–Fe2 pairs at 3.47 Å and in none of the Fe2–Fe2 pairs at 3.49 Å. The moments within atomic spheres, whose radii are about 0.4 of each atom's shortest bond and so grow with it, are Fe1 −3.15, Fe2 3.09, Ti −0.04 μB.", "This is the lowest state found from 14 collinear starts. On the structure relaxed from parallel spins, rougher runs with fewer k-points give the states these energies in meV per Fe, by the share of pairs that are opposed: this order (none of Fe1–Fe1 at 2.97 Å, all of Fe1–Fe2 at 3.49 Å and all at 3.57 Å), −65; none of Fe1–Fe1 at 2.97 Å, all of Fe1–Fe2 at 3.49 Å and none at 3.57 Å, −50; none of Fe1–Fe1 at 2.97 Å, half of Fe1–Fe2 at 3.49 Å and half at 3.57 Å, −33; all of Fe1–Fe1 at 2.97 Å, half of Fe1–Fe2 at 3.49 Å and half at 3.57 Å, −15.3; parallel, 0. With each relaxed and with the full k-points, this state lies 89 meV per Fe below parallel spins. The list leaves out further states, from −31 up.", "Band gap (optB86b-vdW): none, so it is a metal. The density of states at the Fermi level, averaged over about 0.1 eV, is 0.91 per eV per atom. Its spin polarisation is 10%, in favour of the minority spin."]}, "run_times": {"this_calculation": ["The learned potential PET-OMat, first guess at the structure, which DFT may not use (14 atoms): 14 s on 4 vCPUs (AMD EPYC).", "VASP, optB86b-vdW single point, 29 runs (14 atoms): from 75 s (3×3×3 k-mesh, spin-polarised, light settings) to 8.1 min (300 k-points, spin-polarised) on 16 vCPUs, summing to 1.9 h.", "VASP, optB86b-vdW single point, 22 runs (spin-polarised, light settings): from 3.9 min (28 atoms, 54 k-points) to 1.7 h (28 atoms, 64 k-points) on 32 vCPUs, summing to 4.2 h.", "The learned potential PET-OMat, finite-difference Hessian to precondition DFT's relaxation, 18 runs: from 8 s (14 atoms) to 16 s (28 atoms) on 4 vCPUs, summing to 3.2 min.", "VASP, optB86b-vdW relaxation, 10 runs (14 atoms, spin-polarised): from 7.7 min (4×4×4 k-mesh, 3 steps) to 54 min (5×5×5 k-mesh, 7 steps) on 16 vCPUs, summing to 4.7 h.", "VASP, optB86b-vdW relaxation, 8 runs (28 atoms, spin-polarised): from 25 min (75 k-points, 3 steps) to 1.8 h (75 k-points, 14 steps) on 32 vCPUs, summing to 8.4 h.", "VASP, optB86b-vdW single point with band energies (14 atoms, 300 k-points, bands at 153 k-points, spin-polarised): 20 min on 16 vCPUs (AMD EPYC).", "Together these used 515 vCPU-hours."]}}